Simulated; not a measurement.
{"formula": "Pb8Te", "space_group": "I4/mmm", "property": "electric field gradients and quadrupole couplings", "method": {"name": "r²SCAN", "program": "dft", "known_error": "In our tests on 74 crystals, 83 quadrupole couplings of various elements lay typically 10% from the measured ones, and within 25% four times in five, though small ones can be far off."}, "notes": ["The gradients are for atoms at rest. Vzz is the tensor's principal value of largest size. A site's number counts its element's sites in the structure's order.", "Spin–orbit coupling is left out, which can move the gradients at and beside Pb and Te. In our tests it moved some heavy elements' by next to nothing, and Bi's in Bi₂Se₃ by over half.", "We haven't compared a gradient at Pb1 and Pb2 with measurement, so the known error doesn't cover it."], "caution": "Some of these results are doubtful; see the notes after them.", "values": {"sites": {"Pb1": {"Vzz_1e21_V_per_m2": -6.67, "asymmetry": 0.04, "Vzz_axis": "at right angles to c"}, "Pb2": {"Vzz_1e21_V_per_m2": 9.61, "asymmetry": 0.9, "Vzz_axis": "at right angles to c (along its bonds to Pb and Te)"}, "Te": {"Vzz_1e21_V_per_m2": 1.79, "asymmetry": 0.0}}}, "structure": {"cell": {"a": 10.508, "c": 5.087}, "sites": [["Pb", "8h", 0.3304, 0.3304, 0], ["Pb", "8i", 0.3334, 0, 0], ["Te", "2a", 0, 0, 0]], "relaxed_in": "r²SCAN", "starting_structure": "a calculated one from the Alexandria database"}, "ground_state": {"method": "r²SCAN", "program": "dft", "energy_above_hull_meV_per_atom": 105, "magnetic_order": "none"}, "notes_on_the_results": {"notes": ["At Pb1, a coarser mesh of k-points changes the gradient by 8%.", "By Löwdin's projections, Pb1's p orbital along the axis of Vzz holds 0.73 electrons, and the two across it 0.69 each on average; Pb2's p orbital along the axis of Vzz holds 0.69 electrons, and the two across it 0.72 each on average. These counts move charge from anions to cations, so they compare only between sites with like neighbours, and to about 0.03 electron. In our tests an imbalance of under 0.2 electron followed the gradient poorly.", "At Te, a coarser mesh of k-points may change the gradient by up to a quarter, or by 0.04 × 10²¹ V/m² where it is small.", "Where the asymmetry is near 1, Vzz's sign and axis say little."]}, "run_times": {"this_property": ["r²SCAN single point with electric field gradients (9 atoms, 1,440 k-points): 21 s on 16 vCPUs (AMD EPYC).", "r²SCAN single point with electric field gradients (9 atoms, 648 k-points): 34 s on 4 vCPUs (AMD EPYC).", "r²SCAN single point (9 atoms, 320 k-points): 26 s on 4 vCPUs (AMD EPYC).", "Together these used 9.6 vCPU-minutes."]}}